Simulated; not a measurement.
{"title": "Selective deposition: binding and first reactions of SiMe₃(NEt₂) [(diethylamino)trimethylsilane] on amorphous Si₃N₄ with 4.3 NH₂ and 4.3 NH per nm²", "notation": "A star marks what is bound to the surface. Me is methyl and NEt₂ is diethylamido.", "series": [{"series": "Selective deposition: SiMe₃(NEt₂) [(diethylamino)trimethylsilane] on each surface", "what_changes": "the surface"}, {"series": "Selective deposition: each inhibitor on amorphous Si₃N₄ with 4.3 NH₂ and 4.3 NH per nm²", "what_changes": "the inhibitor"}], "method": {"slab": "The slab was cut from a glass that learned NEP potentials quenched from the melt, and that r²SCAN+rVV10 relaxed to zero stress. Its lower part is held, and the cut bonds there are capped with H. The learned PET-MAD-S 1.6 annealed both the glass and the slab's top, and r²SCAN+rVV10 then chose among several forms. For this record DFT relaxed all but the 39 held atoms of the slab's 105 (Si₃₁N₄₆H₂₈), in a periodic cell of 10.73 by 10.87 Å at 87° (1.16 nm²) that is 30 Å high.", "dft": "Plane-wave PAW DFT, with a cutoff of 510 eV (around which the plane waves fade out), the Γ point alone, Gaussian smearing of 0.01 eV and a dipole correction. Each gas is one molecule in a box, at the same cutoff. Structures were converged on r²SCAN+rVV10's own forces, to 0.03 eV/Å unless a doubt says otherwise, by our optimiser, in which a learned potential only chooses the next point. Each energy is then a single point with a search for lower electronic states, magnetic ones included. The values in HSE06-D3(BJ), optB88-vdW, rev-vdW-DF2 and ωB97M-V are such single points on r²SCAN+rVV10's structures, and not those methods' own minima or saddles.", "search_for_poses": "Poses of the whole molecule were proposed by the learned potential PET-MAD-S 1.6.0 and another learned potential, from 240 starts and by brief heating. DFT relaxed 7 of the lowest. The bound state is the lowest that stayed whole, of those and of the reactions' own starts, and a lower one may exist.", "search_for_reactions": "The sorts of reaction were chosen by rule, from the molecule's groups and the face's sites. Each was searched with the potential PET-MAD (PET-MAD-S 1.6, learned from r²SCAN without spin), with D3(BJ) added, from many docked starts at a few sites of each kind and from the lowest poses, by climbing from half-made bonds and by driving them. A second search with a learned potential proposed further paths. DFT followed the likeliest paths of the likeliest sorts, going by their tops and by how firmly their products are held. A product is its own path's, and a lower one may lie at another site. A saddle has a negative curvature in DFT, and was followed down on both sides. No barrier was searched for between the gas, the bound state and a path's own start. A lower path, or another reaction altogether, may exist.", "warnings": "The optimiser's points go through the program's interface for dynamics, which can warn of a trajectory's energy whenever the search jumps to an unrelated structure. A real change of electronic state at a given structure shows against its single point, and is then listed as a doubt.", "states": "All of these are r²SCAN+rVV10's, unless a key names another method. An atom's number is its place in the cell, and a bonded neighbour is any atom within about 1.3 times the sum of the covalent radii, which at a saddle can be a mere contact. Energies count from the surface before the step, with any arriving gas far away. An imaginary wavenumber is from DFT's curvature along a direction that the optimiser's model gave, so its size is a lower limit. A slab's gap and edges are those of the whole thin slab at its k-points, surface states and underside included, so they aren't the material's own. Where a molecule has no bound empty level, its LUMO is a state of its box. The dipole is the whole cell's, and is positive where its positive end is on top. Lists of vibrations hold the other atoms still, and so can give a smaller imaginary one. Positions are those of the molecule and the atoms that hold it, with the vacuum along +z."}, "known_errors": ["This method's transition states missed our check against measurements: r²SCAN+rVV10 put 18 of 19, mostly of small molecules on silicon and metals, lower against the gas than experiments do, and was off by 0.38 eV on average (76% of their mean size, or 3.7 decades in a rate at 250 °C), and rev-vdW-DF2 by 0.30 eV (59%). A second check judged r²SCAN+rVV10's mean errors by pass marks that we fixed beforehand. Its measurements are mostly of small molecules, and its desorptions mostly of weakly bound ones, near 200 K. The 55 free-energy barriers to desorption from metals were 22% off, mostly too high, which passes, but is no better than guessing one value for all (rev-vdW-DF2 was 30% off, mostly too low, and misses). Without Au and Ag r²SCAN+rVV10's error is 32%, which would miss. The 31 on bare oxides and graphite were 18% off, which passes (rev-vdW-DF2 was 29% off, and misses). The 20 prefactors of desorption were 1.5 decades off, mostly too high, which only just passes, but is no better than guessing one value for all. The 16 free-energy barriers to a first reaction on metals were 26% off, mostly too low, which misses (rev-vdW-DF2 was 26% off, mostly too low, and misses). The 14 free-energy barriers to a layer's decomposition on metals were 51% off, mostly too high, which misses, and is no better than guessing one value for all (rev-vdW-DF2 was 50% off, and misses). The worst was four times too high, in a perfect layer that left its fragments no free site, and 3 more layers gave no value. The 10 chances that a precursor reacts at a collision were 4.2 decades off, too high in 8, which misses, and is no better than guessing one value for all (rev-vdW-DF2 was 4.0 decades off, too high in 8, and misses). About half of those references are our estimates from the dose that saturates a face, whereas the calculation is for its best site. The 12 chances that H₂ or CH₄ reacts at a collision with a metal were 1.6 decades off, too high in 12, which passes (rev-vdW-DF2 was 1.0 decades off, too high in 10, and passes). The 43 full layers' densities were 27% off, which misses. On metals the outcome was right for 42 of 43 molecules that react on heating, and 18 of 27 that leave whole, which misses. Another 5 of its slowest cases hadn't ended. No rate was checked for a precursor of Mo, Ru or Hf, on a native oxide, or for any precursor on a layer.", "In r²SCAN+rVV10, 39 bound states moved by 0.02 eV on average (1% of the binding), and by 0.2 eV at most. The tops of 34 fastest reactions moved by 0.11 eV (11% of the barrier): four were lower by 0.1 to 0.5 eV, and three were higher, the worst by 0.8 and 1.2 eV. Once a slower reaction's top fell by 0.5 eV, which made it the fastest. Both searches share their potentials and their rules for sites, so they can miss the same path.", "Outside the rates, energies are electronic ones, extrapolated to no smearing, with no zero-point, thermal or entropy terms and no spin–orbit coupling. They hold for this slab and coverage, and the slab's size wasn't varied for this case.", "The face is one ideal slab, without steps, defects or impurities other than any that its description names, and it carries one such molecule in each cell.", "These are calculated steps on ideal slabs, and no forecast of whether or where a film grows, even where the methods agree. A rule that we built on such steps called 22 of 50 published cases of selective deposition rightly (44%), where always saying “no selectivity” gets 25.", "The Si₃N₄ slab isn't in its lowest form. The values here count from the slab as it was prepared, unless they say otherwise."], "doubts": ["This is one patch of 1.2 nm² of one glass, whose sites differ from each other and from other patches'. Its top has tetrahedra that share an edge, which may be unusually reactive."], "binding": {"value": {"quantity": "adsorption energy, which is negative where it binds. With its sign turned it's the barrier to desorption, if none lies in the way of adsorption", "eV": {"r²SCAN+rVV10": -0.8, "HSE06-D3(BJ)": -0.87, "optB88-vdW": -0.99, "rev-vdW-DF2": -0.72, "ωB97M-V": -0.92}, "agreement": "The slab's 5 methods with dispersion agree on the sign, and span 0.27 eV, or 34% of r²SCAN+rVV10's value."}, "relaxed_poses_above_the_lowest_in_r²SCAN+rVV10_eV": "0.00, 0.00, 0.02, 0.06, 0.09, 0.10, 0.12. These are the relaxations' own energies, before any search for a lower magnetic state.", "held_by": "1 hydrogen bond between its N and the face's H", "shortest_distances_Å": {"its N to the face's H": 2.25}, "states": {"the surface alone": {"bonded_neighbours_Å": {"Si60": "N56 1.71, N67 1.71, N39 1.74, N70 1.78", "H102": "N100 1.01"}, "bader_charges_e": {"Si60": 3.2, "H102": 0.38}, "gap_eV": {"r²SCAN+rVV10": 3.77, "HSE06-D3(BJ)": 4.4}, "band_edges_from_the_vacuum_eV": {"r²SCAN+rVV10": {"highest_filled": -4.53, "lowest_empty": -0.76}, "HSE06-D3(BJ)": {"highest_filled": -5.15, "lowest_empty": -0.75}}, "dipole_e_Å": 0.48}, "the free molecule": {"bonded_neighbours_Å": {"Si106": "N121 1.73, C115 1.87, C111 1.87, C107 1.88", "N121": "C122 1.45, C120 1.46, Si106 1.73", "H127": "C120 1.10"}, "bader_charges_e": {"Si106": 3.02, "N121": -1.53, "H127": -0.03}, "homo_lumo_gap_eV": {"r²SCAN+rVV10": 4.64, "HSE06-D3(BJ)": 5.0}}, "the bound molecule": {"bonded_neighbours_Å": {"Si60": "N56 1.71, N67 1.73, N39 1.74, N70 1.79", "H102": "N100 1.02", "Si106": "N121 1.76, C107 1.87, C115 1.87, C111 1.88", "N121": "C120 1.47, C122 1.47, Si106 1.76", "H127": "C120 1.10"}, "bader_charges_e": {"Si60": 3.2, "H102": 0.41, "Si106": 3.0, "N121": -1.5, "H127": -0.01, "sum over the atoms from the gas": 0.0}, "gap_eV": {"r²SCAN+rVV10": 3.76, "HSE06-D3(BJ)": 4.31}, "dipole_e_Å": 0.54}}, "vibrations": {"method": "r²SCAN+rVV10, harmonic, with imaginary wavenumbers written as negative", "moving_atoms": "C7H19NSi", "zero_point_energy_less_the_reactants_eV": 0.04, "wavenumbers_per_cm": [3103, 3099, 3096, 3095, 3093, 3091, 3088, 3086, 3082, 3080, 3074, 3019, 3016, 3014, 3011, 3011, 3008, 3002, 2937, 1512, 1506, 1495, 1486, 1478, 1476, 1462, 1455, 1454, 1445, 1440, 1439, 1398, 1394, 1385, 1375, 1359, 1324, 1277, 1268, 1266, 1214, 1166, 1130, 1088, 1060, 1023, 918, 912, 863, 855, 849, 805, 786, 772, 755, 687, 683, 674, 672, 599, 485, 394, 359, 312, 303, 267, 254, 244, 226, 206, 202, 185, 174, 159, 149, 114, 90, 81, 71, 58, 52, 38, 31, 18]}, "positions_Å": "N39 3.41 10.56 10.81; N56 5.33 12.12 12.23; Si60 4.37 10.71 12.25; N67 5.28 9.28 12.61; N70 2.95 10.82 13.32; N100 6.97 7.44 14.01; H102 6.92 8.24 14.64; Si106 8.00 9.70 17.06; C107 9.01 11.10 16.35; H108 8.55 12.08 16.49; H109 9.22 10.96 15.28; H110 9.98 11.11 16.87; C111 7.87 9.92 18.92; H112 7.40 10.88 19.19; H113 7.28 9.13 19.38; H114 8.86 9.90 19.38; C115 8.90 8.10 16.74; H116 8.33 7.21 17.04; H117 9.83 8.09 17.30; H118 9.14 7.99 15.68; C119 5.15 11.78 16.92; C120 5.81 10.93 15.84; N121 6.41 9.67 16.31; C122 5.45 8.75 16.94; C123 4.26 8.37 16.07; H124 4.31 11.27 17.39; H125 5.86 12.06 17.70; H126 4.77 12.70 16.47; H127 5.07 10.72 15.07; H128 6.59 11.51 15.36; H129 5.99 7.83 17.20; H130 5.08 9.16 17.89; H131 3.66 9.24 15.79; H132 4.57 7.86 15.16; H133 3.60 7.69 16.62"}, "reactions": [{"sort": "exchange of its NEt₂ with the face's N–H", "equation": "N–H* + SiMe₃(NEt₂) → N–SiMe₃* + HNEt₂", "reacting_bonds": {"where_the_path's_search_began": "at an NH₂ bonded to one Si, with that group's own hydrogen", "bonds_to_form": ["H102–N121", "Si106–N100"], "bonds_to_break": ["N100–H102"], "bonds_free_to_break_or_stay": ["Si106–N121"]}, "outcome": "One saddle was found on the path. The product has a lower form, which a learned potential found and DFT relaxed, and the way to it wasn't calculated.", "values": [{"quantity": "barrier, from the bound molecule to the highest saddle", "eV": {"r²SCAN+rVV10": 1.48, "HSE06-D3(BJ)": 1.47, "optB88-vdW": 1.48, "rev-vdW-DF2": 1.43, "ωB97M-V": 1.54}, "agreement": "The slab's 5 methods with dispersion span 0.11 eV, or 7% of r²SCAN+rVV10's value."}, {"quantity": "energy of the highest saddle, from the reactants apart", "eV": {"r²SCAN+rVV10": 0.68, "HSE06-D3(BJ)": 0.59, "optB88-vdW": 0.49, "rev-vdW-DF2": 0.71, "ωB97M-V": 0.63}, "agreement": "The slab's 5 methods with dispersion agree on the sign, and span 0.22 eV, or 32% of r²SCAN+rVV10's value."}, {"quantity": "reaction energy with all the products on the surface, from the reactants apart", "eV": {"r²SCAN+rVV10": -0.98, "HSE06-D3(BJ)": -1.16, "optB88-vdW": -1.16, "rev-vdW-DF2": -0.86, "ωB97M-V": -1.11}, "agreement": "The slab's 5 methods with dispersion agree on the sign, and span 0.30 eV, or 31% of r²SCAN+rVV10's value."}, {"quantity": "reaction energy with the by-product in the gas, from the reactants apart", "eV": {"r²SCAN+rVV10": -0.35, "HSE06-D3(BJ)": -0.5, "optB88-vdW": -0.4, "rev-vdW-DF2": -0.29, "ωB97M-V": -0.41}, "agreement": "The slab's 5 methods with dispersion agree on the sign, and span 0.21 eV, or 60% of r²SCAN+rVV10's value."}, {"quantity": "the same, with the product in its settled form", "eV": {"r²SCAN+rVV10": -0.5, "HSE06-D3(BJ)": -0.62, "optB88-vdW": -0.54, "rev-vdW-DF2": -0.45, "ωB97M-V": -0.54}, "agreement": "The slab's 5 methods with dispersion agree on the sign, and span 0.17 eV, or 34% of r²SCAN+rVV10's value."}, {"quantity": "desorption energy of the by-product, which includes the surface's relaxation afterwards, with no barrier searched for", "eV": {"r²SCAN+rVV10": 0.63, "HSE06-D3(BJ)": 0.66, "optB88-vdW": 0.76, "rev-vdW-DF2": 0.57, "ωB97M-V": 0.7}, "agreement": "The slab's 5 methods with dispersion agree on the sign, and span 0.19 eV, or 30% of r²SCAN+rVV10's value."}], "states": [{"state": "the path's start", "is": "a minimum", "energy_eV": -0.72, "lengths_Å": {"H102–N121": 2.09, "Si106–N100": 3.69, "N100–H102": 1.02, "Si106–N121": 1.74}, "bonded_neighbours_Å": {"N100": "H101 1.01, H102 1.02, Si64 1.72", "H102": "N100 1.02", "Si106": "N121 1.74, C115 1.87, C111 1.87, C107 1.88", "N121": "C122 1.46, C120 1.47, Si106 1.74"}, "bader_charges_e": {"N100": -1.61, "H102": 0.43, "Si106": 3.01, "N121": -1.51, "sum over the atoms from the gas": 0.02}, "gap_eV": {"r²SCAN+rVV10": 3.68, "HSE06-D3(BJ)": 4.22}, "dipole_e_Å": 0.57}, {"state": "the saddle", "is": "a saddle", "energy_eV": 0.68, "lengths_Å": {"H102–N121": 1.05, "Si106–N100": 2.27, "N100–H102": 1.76, "Si106–N121": 1.93}, "angles_deg": {"N100–H102–N121": 128, "Si106–N121–H102": 90, "H102–N100–Si106": 65, "N121–Si106–N100": 74}, "imaginary_wavenumber_per_cm": 91, "bonded_neighbours_Å": {"N100": "H101 1.02, Si64 1.70, Si106 2.27", "H102": "N121 1.05", "Si106": "C115 1.87, C111 1.89, C107 1.93, N121 1.93, N100 2.27", "N121": "H102 1.05, C120 1.49, C122 1.49, Si106 1.93"}, "bader_charges_e": {"N100": -1.81, "H102": 0.46, "Si106": 2.95, "N121": -1.32}, "gap_eV": {"r²SCAN+rVV10": 3.6, "HSE06-D3(BJ)": 4.13}, "dipole_e_Å": 0.62}, {"state": "the path's end", "is": "a minimum", "energy_eV": -0.98, "lengths_Å": {"H102–N121": 1.02, "Si106–N100": 1.74, "N100–H102": 4.19, "Si106–N121": 4.43}, "bonded_neighbours_Å": {"N100": "H101 1.02, Si64 1.73, Si106 1.74", "H102": "N121 1.02", "Si106": "N100 1.74, C111 1.86, C107 1.87, C115 1.87", "N121": "H102 1.02, C122 1.47, C120 1.47"}, "bader_charges_e": {"N100": -1.99, "H102": 0.37, "Si106": 3.02, "N121": -1.06}, "gap_eV": {"r²SCAN+rVV10": 3.86, "HSE06-D3(BJ)": 4.51}, "dipole_e_Å": 0.44}, {"state": "the surface after the step", "is": "a minimum", "lengths_Å": {"Si106–N100": 1.75}, "bonded_neighbours_Å": {"N100": "H101 1.02, Si64 1.73, Si106 1.75", "Si106": "N100 1.75, C111 1.86, C107 1.87, C115 1.87"}, "bader_charges_e": {"N100": -1.97, "Si106": 3.02}, "gap_eV": {"r²SCAN+rVV10": 3.76, "HSE06-D3(BJ)": 4.39}, "band_edges_from_the_vacuum_eV": {"r²SCAN+rVV10": {"highest_filled": -4.6, "lowest_empty": -0.84}, "HSE06-D3(BJ)": {"highest_filled": -5.23, "lowest_empty": -0.84}}, "dipole_e_Å": 0.43}, {"state": "the leaving gas", "is": "a molecule of C₄H₁₁N", "lengths_Å": {"H102–N121": 1.02}, "bonded_neighbours_Å": {"H102": "N121 1.02", "N121": "H102 1.02, C120 1.45, C122 1.45"}, "bader_charges_e": {"H102": 0.33, "N121": -1.04}, "homo_lumo_gap_eV": {"r²SCAN+rVV10": 5.15, "HSE06-D3(BJ)": 5.58}}, {"state": "the settled product", "bonded_neighbours_Å": {"N100": "H101 1.02, Si64 1.73, Si106 1.75", "Si106": "N100 1.75, C111 1.87, C107 1.87, C115 1.87"}, "bader_charges_e": {"N100": -1.97, "Si106": 3.02}, "gap_eV": {"r²SCAN+rVV10": 3.8, "HSE06-D3(BJ)": 4.42}, "dipole_e_Å": 0.45}], "vibrations_at_its_top": {"method": "r²SCAN+rVV10, harmonic, with imaginary wavenumbers written as negative", "moving_atoms": "C7H21N2Si", "zero_point_energy_less_the_reactants_eV": 0.1, "wavenumbers_per_cm": [3490, 3129, 3115, 3105, 3105, 3103, 3097, 3096, 3091, 3084, 3077, 3075, 3065, 3045, 3033, 3018, 3013, 3012, 3010, 2998, 2877, 1537, 1506, 1505, 1495, 1491, 1484, 1480, 1464, 1461, 1458, 1456, 1451, 1437, 1412, 1403, 1390, 1377, 1350, 1306, 1271, 1262, 1260, 1202, 1173, 1134, 1094, 1076, 1056, 1045, 1019, 915, 870, 861, 855, 818, 802, 797, 784, 748, 727, 715, 685, 642, 621, 593, 577, 497, 411, 371, 348, 334, 301, 278, 275, 257, 247, 240, 228, 207, 201, 186, 178, 158, 148, 121, 90, 71, 68, 44, 34, 29, -95]}, "positions_Å": {"the saddle": "Si64 7.89 7.52 12.61; N100 7.06 7.63 14.09; H101 6.16 7.16 14.03; H102 7.06 9.05 15.13; Si106 7.58 7.25 16.27; C107 7.80 7.27 18.18; H108 6.91 7.62 18.73; H109 8.66 7.82 18.55; H110 7.94 6.22 18.49; C111 5.94 6.32 16.25; H112 5.10 6.99 16.03; H113 5.93 5.56 15.46; H114 5.73 5.84 17.20; C115 9.20 6.47 15.76; H116 9.72 7.05 14.99; H117 9.00 5.49 15.32; H118 9.87 6.33 16.61; C119 5.85 11.03 16.29; C120 6.55 9.87 16.99; N121 7.49 9.17 16.08; C122 8.79 9.87 15.88; C123 9.79 9.74 17.00; H124 5.20 11.55 16.99; H125 6.56 11.77 15.90; H126 5.23 10.67 15.46; H127 7.10 10.20 17.87; H128 5.81 9.15 17.33; H129 9.21 9.49 14.95; H130 8.56 10.93 15.70; H131 9.40 10.10 17.96; H132 10.13 8.71 17.12; H133 10.67 10.34 16.74", "the surface after the step": "Si64 7.93 7.53 12.57; N100 7.22 7.78 14.13; H101 7.76 8.54 14.55; Si106 6.38 6.91 15.39; C107 5.83 8.22 16.62; H108 5.12 8.91 16.16; H109 6.67 8.79 17.00; H110 5.33 7.76 17.48; C111 4.91 6.02 14.69; H112 4.17 6.70 14.26; H113 5.21 5.34 13.89; H114 4.40 5.43 15.45; C115 7.52 5.70 16.25; H116 8.34 6.23 16.74; H117 7.95 4.98 15.56; H118 6.98 5.14 17.02"}}], "rates": {"about": "Rates are by transition-state theory, from each named method's energies on r²SCAN+rVV10's structures, with a value for each temperature. The spread is the range of the methods' logarithms. rev-vdW-DF2 and optB88-vdW are close kin, so their agreement shows little. Gases are ideal, with their translation, rigid rotation, symmetry number and spin. Calculated vibrations are r²SCAN+rVV10's harmonic ones, of the whole molecule and of the surface's light atoms that it engages. A small imaginary one counts as real, and any under 50 cm⁻¹ is raised to that. Every site is taken to cover 0.2 nm², to match the calculated one, to ignore its neighbours and to trap each molecule that strikes it while it's empty. Desorption follows from that by detailed balance. “At once” marks a constant over kT/h, about 10¹³ s⁻¹, where this theory fails and no spread is given. A reaction's rate is how fast an unreacted site is converted for good, if that were its only reaction. A product can fall back until its by-product leaves, or until a further step uses it up, which is assumed to take a second. Only the time that a site spends unreacted is counted, so a rate can exceed that step's. The rate includes the wait for a molecule, so it can't exceed the collisions, and methods that all reach that limit may still differ on the barrier. Tunnelling, other conformers and a weakly bound molecule's free gliding are left out, so the spread isn't the whole error. These are single steps on an ideal face, and not rates of growth.", "celsius": [150, 250, 350, 450], "gas_pressure_Pa": 10, "log10_collisions_with_a_site_per_second": [4.3, 4.3, 4.2, 4.2], "the_whole_molecule": {"vibrations": "calculated", "entropy_of_adsorption_J_per_mol_K_at_250_C_and_1_bar": -191, "desorption": {"log10_prefactor_per_second_at_250_C": 18.1, "arrhenius_activation_energy_eV_at_250_C": {"r²SCAN+rVV10": 0.69, "rev-vdW-DF2": 0.6, "optB88-vdW": 0.88, "HSE06-D3(BJ)": 0.76, "ωB97M-V": 0.8}, "log10_rate_constant_per_second": {"r²SCAN+rVV10": [9.8, 11.4, 12.5, "at once"], "rev-vdW-DF2": [10.9, 12.3, "at once", "at once"], "optB88-vdW": [7.6, 9.6, 11.0, 11.9], "HSE06-D3(BJ)": [9.0, 10.8, 11.9, 12.7], "ωB97M-V": [8.5, 10.4, 11.6, 12.4], "spread": [3.3, 2.7, null, null]}}, "log10_share_of_sites_taken_if_it_did_not_react": {"r²SCAN+rVV10": [-5.5, -7.1, -8.2, -9.0], "rev-vdW-DF2": [-6.5, -8.0, -8.9, -9.6], "optB88-vdW": [-3.3, -5.3, -6.7, -7.7], "HSE06-D3(BJ)": [-4.7, -6.5, -7.7, -8.5], "ωB97M-V": [-4.2, -6.1, -7.3, -8.2], "spread": [3.2, 2.7, 2.2, 1.9]}}, "reactions": [{"equation": "N–H* + SiMe₃(NEt₂) → N–SiMe₃* + HNEt₂", "vibrations": "calculated", "over_its_transition_state_from_the_bound_molecule": {"log10_prefactor_per_second_at_250_C": 10.7, "arrhenius_activation_energy_eV_at_250_C": {"r²SCAN+rVV10": 1.49, "rev-vdW-DF2": 1.44, "optB88-vdW": 1.49, "HSE06-D3(BJ)": 1.48, "ωB97M-V": 1.55}, "log10_rate_constant_per_second": {"r²SCAN+rVV10": [-7.1, -3.7, -1.4, 0.3], "rev-vdW-DF2": [-6.5, -3.2, -1.0, 0.6], "optB88-vdW": [-7.1, -3.7, -1.4, 0.3], "HSE06-D3(BJ)": [-6.9, -3.5, -1.3, 0.4], "ωB97M-V": [-7.8, -4.3, -1.9, -0.2], "spread": [1.3, 1.1, 0.9, 0.8]}}, "log10_reverse_rate_constant_per_second": {"r²SCAN+rVV10": [-9.0, -5.2, -2.7, -0.8], "rev-vdW-DF2": [-8.0, -4.4, -2.0, -0.2], "optB88-vdW": [-8.8, -5.1, -2.6, -0.7], "HSE06-D3(BJ)": [-10.1, -6.2, -3.5, -1.5], "ωB97M-V": [-10.0, -6.0, -3.3, -1.4], "spread": [2.1, 1.8, 1.5, 1.3]}, "desorption_of_its_by_product": {"log10_prefactor_per_second_at_250_C": 17.1, "arrhenius_activation_energy_eV_at_250_C": {"r²SCAN+rVV10": 0.5, "rev-vdW-DF2": 0.44, "optB88-vdW": 0.63, "HSE06-D3(BJ)": 0.53, "ωB97M-V": 0.58}, "log10_rate_constant_per_second": {"r²SCAN+rVV10": [11.1, 12.2, 13.0, "at once"], "rev-vdW-DF2": [11.8, 12.8, "at once", "at once"], "optB88-vdW": [9.5, 11.0, 12.0, 12.6], "HSE06-D3(BJ)": [10.8, 12.0, 12.8, "at once"], "ωB97M-V": [10.2, 11.5, 12.4, 13.0], "spread": [2.3, 1.8, null, null]}}, "log10_chance_that_a_colliding_molecule_reacts_before_it_leaves": {"r²SCAN+rVV10": [-16.9, -15.1, -13.9, -12.9], "rev-vdW-DF2": [-17.3, -15.5, -14.1, -13.2], "optB88-vdW": [-14.7, -13.3, -12.3, -11.6], "HSE06-D3(BJ)": [-15.9, -14.3, -13.2, -12.4], "ωB97M-V": [-16.3, -14.6, -13.5, -12.6], "spread": [2.6, 2.2, 1.8, 1.6]}, "log10_rate_per_site_per_second": {"r²SCAN+rVV10": [-12.6, -10.8, -9.6, -8.7], "rev-vdW-DF2": [-13.0, -11.2, -9.9, -9.0], "optB88-vdW": [-10.3, -9.0, -8.1, -7.4], "HSE06-D3(BJ)": [-11.6, -10.0, -8.9, -8.1], "ωB97M-V": [-12.0, -10.4, -9.2, -8.4], "spread": [2.7, 2.2, 1.8, 1.6]}}]}, "run_times": ["placing of the adsorbate's starts, by geometry alone: 8 s on 4 vCPUs (AMD EPYC).", "relaxations with a learned potential, and not DFT, 2 runs (133 atoms): 1 to 54 s each on one shared H100.", "anneals by molecular dynamics, and relaxations with a learned potential, and not DFT, 2 runs (117 to 133 atoms): 23 to 43 s each on one shared H100.", "search for poses with the learned potential PET-MAD-S 1.6.0 and D3 (133 atoms): 1,901 s on 16 vCPUs (AMD EPYC).", "r²SCAN+rVV10 relaxation, with the learned potential PET-MAD choosing the steps, 12 runs (105 to 133 atoms): 33 to 91 s each on 16 vCPUs (AMD EPYC, Intel Xeon).", "r²SCAN+rVV10 single point, with a search for lower electronic states, 9 runs (105 to 133 atoms): 37 to 185 s each on 16 vCPUs (AMD EPYC, Intel Xeon).", "r²SCAN+rVV10 relaxation of a molecule in the DFT code, with the learned potential PET-MAD choosing the steps, 2 runs (16 to 28 atoms): 43 to 52 s each on 8 vCPUs (AMD EPYC).", "r²SCAN+rVV10 single point of a molecule in the DFT code, with a search for lower electronic states, 2 runs (16 to 28 atoms): 53 to 56 s each on 8 vCPUs (AMD EPYC).", "search for the step's paths with the learned potential PET-MAD and D3(BJ) (133 atoms): 6,748 s on 16 vCPUs (AMD EPYC).", "first guesses at the step's saddles with the learned potential PET-MAD and D3(BJ) (133 atoms): 708 s on 16 vCPUs (AMD EPYC).", "searches for saddles and their ends with a learned potential, and not DFT, 3 runs (133 atoms): 39 to 266 s each on one shared H100.", "turning groups about their bonds, with no energies: 4 s on 4 vCPUs (AMD EPYC).", "checks of the proposed structures with the learned potential PET-MAD and D3(BJ) (133 atoms): 285 s on 8 vCPUs (AMD EPYC).", "r²SCAN+rVV10 search for saddles and their ends in the DFT code, with the learned potential PET-MAD choosing the steps (133 atoms): 1,650 s on 16 vCPUs (AMD EPYC).", "rev-vdW-DF2 single point, with a search for lower electronic states, 3 runs (105 to 133 atoms): 24 to 55 s each on 16 vCPUs (AMD EPYC).", "optB88-vdW single point, with a search for lower electronic states, 3 runs (105 to 133 atoms): 27 to 37 s each on 16 vCPUs (AMD EPYC).", "HSE06-D3(BJ) single point, with a search for lower electronic states, 3 runs (105 to 133 atoms): 11 to 23 s each on one H200.", "ωB97M-V single point, with a search for lower electronic states, 3 runs (105 to 133 atoms): 23 to 26 s each on one H200.", "rev-vdW-DF2 single point of a molecule in the DFT code, with a search for lower electronic states, 2 runs (16 to 28 atoms): 42 to 62 s each on 8 vCPUs (AMD EPYC, Intel Xeon).", "optB88-vdW single point of a molecule in the DFT code, with a search for lower electronic states, 2 runs (16 to 28 atoms): 34 to 127 s each on 8 vCPUs (AMD EPYC, Intel Xeon).", "HSE06-D3(BJ) single point of a molecule in the DFT code, with a search for lower electronic states (28 atoms): 12 s on one H200.", "ωB97M-V single point of a molecule in the DFT code, with a search for lower electronic states (28 atoms): 13 s on one H200.", "HSE06-D3(BJ) single point of a molecule in the DFT code, with a search for lower electronic states (16 atoms): 44 s on 8 vCPUs (AMD EPYC).", "ωB97M-V single point of a molecule in the DFT code, with a search for lower electronic states (16 atoms): 120 s on 8 vCPUs (AMD EPYC).", "rev-vdW-DF2 single points on 4 structures in the DFT code, with a search for lower electronic states (133 atoms): 144 s on 16 vCPUs (AMD EPYC).", "optB88-vdW single points on 4 structures in the DFT code, with a search for lower electronic states (133 atoms): 211 s on 16 vCPUs (AMD EPYC).", "HSE06-D3(BJ) single points on 4 structures in the DFT code, with a search for lower electronic states (133 atoms): 69 s on one H200.", "ωB97M-V single points on 4 structures in the DFT code, with a search for lower electronic states (133 atoms): 98 s on one H200.", "r²SCAN+rVV10 force constants by finite differences in the DFT code, 11 runs (105 to 133 atoms): 139 to 1,703 s each on 16 vCPUs (AMD EPYC).", "r²SCAN+rVV10 force constants by finite differences in the DFT code, 2 runs (16 to 28 atoms): 866 to 2,334 s each on 8 vCPUs (AMD EPYC)."]}